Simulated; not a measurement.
{"subject": "Diffusion of one H adatom on bare InP(110)", "series": ["Adatoms on bare InP(110), in which the adatom changes", "H adatoms on bare faces of compounds and semiconductors, in which the substrate changes"], "substrate": "The cell has In₃₀P₃₀ and one adatom, in 12.49 × 11.77 Å at 90°, and is 24.3 Å high. The slab was cut from the bulk crystal, with 5 atomic layers and a bare, relaxed back. The lowest 2 are held. Its lattice constants are r²SCAN+rVV10's. The clean slab was relaxed in each semilocal method, also from one random shake, which found nothing lower by over 0.02 eV.", "method": {"r²SCAN+rVV10": "Plane-wave PAW in the DFT code, with a cutoff of 510 eV (the middle of a smooth one), 2 × 2 k-points shifted off Γ, Gaussian smearing of 0.01 eV extrapolated to zero, and a dipole correction. Spin is collinear, with a free moment. Each site and saddle is converged to 0.03 eV/Å on DFT's own forces, and each saddle's DFT curvature along its path is negative or nearly zero, unless a doubt says otherwise. Forces had an SCF tolerance of 1e-6 eV an atom, which is looser than the default. Each energy had the default, and the program's search for lower electronic states.", "rev-vdW-DF2": "Converged in the same way in the same cell, with a cutoff of 510 eV. Its points began at r²SCAN+rVV10's, and it had no search of its own for other sites or paths.", "PBEsol": "Converged in the same way in the same cell, with a cutoff of 510 eV. Its points began at r²SCAN+rVV10's, and it had no search of its own for other sites or paths.", "HSE06+D3(BJ)": "Single points on r²SCAN+rVV10's structures, at 510 eV, with the search for lower electronic states. D3 has its published weights, under which its coefficients can jump along a path, so the barriers are HSE06's without it. Only each route's highest saddle was repeated.", "search": "The learned potential PET-MAD-S v1.6.0, corrected to this case's 155 r²SCAN+rVV10 points, proposed the structures. From 17 unlike places it found 6 sites and traced 14 paths between sites. Exchange with the surface's atoms isn't covered. Every energy here is DFT's, but which sites a saddle joins, and the stability of each point in other directions, rest on that corrected potential. One more round let routes stop at minima beneath the surface that lie above the lowest site, and gave no clearly lower route on the corrected potential.", "left_out": "The energies have no zero-point or thermal part, and no spin–orbit coupling. The cell is neutral, and the surface has no defects but those named."}, "known_errors": ["Against 87 measured barriers on flat faces, mostly of metals, r²SCAN+rVV10's median error is 26% (0.08 eV), more often too high than too low, which misses our mark of 20%. Between cases that share an adatom or a substrate and differ by over 0.1 eV, it has the right order in 169 of 186 pairs, with a mean error of 47% of the mean difference. The measurements have errors too, and those of different laboratories sometimes differ severalfold. Only 9 of them aren't on metals (Ge(001), Si(001), TiO2(110), graphene), and there the median error is 31% (0.09 eV), or 26% in PBEsol.", "Against 26 measured adsorption energies of metal atoms, nearly all on metals, r²SCAN+rVV10's median error is 26% (0.53 eV; always guessing the measured median gives 15%), and it binds too strongly in 21. That misses our mark of 10%.", "A harder search from other starts, begun on another potential, was made for 19 random cases of this sort (4 slower ones, on the less symmetric faces above all, had not ended, and may do worse). It changed 1 of 18 barriers by over 0.03 eV (+0.12 eV), and 3 more had a value in only one of the searches. Rearranged structures are only met by chance, and it met one over 0.1 eV below the usual search's lowest in 4 of those cases. In one its lowest site was 0.1 eV (3%) lower.", "Thicker or wider slabs of this sort weren't tried with an adatom."], "meanings": "An adsorption energy is from the clean slab and the free atom, and is negative where the atom binds. A barrier for hopping is the highest saddle on the lowest route that was found from the adatom's lowest site to a copy of it, less that site's energy. A structure counts as rearranged, and not as a site, if an atom of the slab has left its place, or if the adatom lies over 2 Å below where it would touch the slab from above (by covalent radii).", "energies_eV": {"barrier for hopping, in the easiest direction": {"r²SCAN+rVV10": 1.313, "rev-vdW-DF2": 1.285, "PBEsol": 1.202, "HSE06": 1.353}, "barrier for hopping, in any other direction": {"r²SCAN+rVV10": 1.467, "rev-vdW-DF2": 1.315, "PBEsol": 1.297, "HSE06": 1.608}, "adsorption energy": {"r²SCAN+rVV10": -2.079, "rev-vdW-DF2": -2.165, "PBEsol": -2.05, "HSE06+D3(BJ)": -1.988}}, "agreement_between_methods": ["The barrier for hopping spans 0.151 eV among these 4 methods, or 12% of their mean size.", "The adsorption energy spans 0.177 eV among these 4 methods, or 9% of their mean size.", "They agree on the sign of each energy that more than one of them gives."], "rates_per_second": {"about": "At 25, 100, 250 and 400 °C, for crossing one copy of that saddle from the site that its barrier counts from, by transition-state theory with no tunnelling or recrossing. Every method takes r²SCAN+rVV10's prefactors, which treat the adatom alone, on a held slab, as a quantum harmonic oscillator. The prefactors haven't been checked against measurements, and an error of 0.1 eV in a barrier changes a rate 49-fold at 25 °C and 5.6-fold at 400 °C.", "hopping, in the easiest direction": {"prefactor": "4.2e14, 2.3e14, 1.2e14, 8.3e13 (from vibrations of 16.8, 17.7 and 70.5 THz at the site, and 11.7 and 41.2 THz across the saddle)", "r²SCAN+rVV10": "2.7e-8, 4.2e-4, 2.6e1, 1.2e4", "rev-vdW-DF2": "8.1e-8, 1.0e-3, 4.8e1, 2.0e4", "PBEsol": "2.0e-6, 1.3e-2, 3.0e2, 8.3e4", "HSE06": "5.7e-9, 1.2e-4, 1.1e1, 6.1e3", "fastest_over_slowest": "3.6e2, 1.1e2, 28, 14"}, "hopping, in any other direction": {"prefactor": "1.5e15, 6.3e14, 2.4e14, 1.5e14 (from vibrations of 16.8, 17.7 and 70.5 THz at the site, and 16.3 and 20.0 THz across the saddle)", "r²SCAN+rVV10": "2.4e-10, 9.6e-6, 1.8e0, 1.6e3", "rev-vdW-DF2": "9.0e-8, 1.1e-3, 5.2e1, 2.2e4", "PBEsol": "1.8e-7, 1.9e-3, 7.8e1, 3.0e4", "HSE06": "1.0e-12, 1.2e-7, 7.9e-2, 1.4e2", "fastest_over_slowest": "1.8e5, 1.6e4, 9.9e2, 2.1e2"}}, "routes_in_r²SCAN+rVV10": {"barrier for hopping, in the easiest direction": "The route runs along the [1-10] chains. On the corrected potential the route has 4 moves, of 1.9, 3.3, 1.9 and 0.3 Å, and advances by (-4.2, 0.0) Å.", "barrier for hopping, in any other direction": "The route runs across the [1-10] chains. On the corrected potential the route has 3 moves, of 1.9, 2.5 and 3.2 Å, and advances by (0.0, -5.9) Å."}, "sites_and_saddles_in_r²SCAN+rVV10": {"lowest site": {"nearest_neighbours_A": "1 P at 1.42", "height_over_the_clean_slab's_outermost_atom_A": 0.73, "most_displaced_atom_of_the_slab": "In, by 0.81 Å", "adatom's_Bader_charge_e": -0.49, "adatom's_Hirshfeld_moment_muB": 0.0, "cell's_moment_muB": 1.0, "highest_filled_and_lowest_empty_level_at_the_sampled_k_points_from_the_vacuum_eV": {"r²SCAN+rVV10": [-4.6, -3.73], "HSE06+D3(BJ)": [-4.66, -3.54]}, "atoms_around_the_adatom_A": "H 0.00 0.00 0.00; P -0.20 -0.89 -1.08; In 2.10 -1.88 -1.42; In -0.16 0.75 -3.08; In -2.47 -2.29 -0.79; P 4.03 -0.52 -0.70"}, "saddle of the hop in the easiest direction": {"energy_over_the_lowest_site_eV": 1.313, "nearest_neighbours_A": "1 In at 1.82", "height_over_the_clean_slab's_outermost_atom_A": 0.67, "most_displaced_atom_of_the_slab": "In, by 0.40 Å", "adatom's_Bader_charge_e": -0.25, "adatom's_Hirshfeld_moment_muB": 0.12, "cell's_moment_muB": 1.0, "highest_filled_and_lowest_empty_level_at_the_sampled_k_points_from_the_vacuum_eV": {"r²SCAN+rVV10": [-5.03, -4.16], "HSE06+D3(BJ)": [-5.16, -3.93]}, "adatom's_rough_share_of_the_motion_along_the_path": 0.76, "atoms_around_the_adatom_A": "H 0.00 0.00 0.00; In -1.43 0.05 -1.11; P 0.92 1.60 -0.62; In 2.99 0.35 -1.32; P -1.23 -1.57 -3.02; P -3.33 1.59 -0.65; In 0.83 2.78 -2.92"}, "saddle of the hop in another direction": {"energy_over_the_lowest_site_eV": 1.467, "nearest_neighbours_A": "1 In at 2.13", "height_over_the_clean_slab's_outermost_atom_A": 0.23, "most_displaced_atom_of_the_slab": "In, by 0.65 Å", "adatom's_Bader_charge_e": -0.22, "adatom's_Hirshfeld_moment_muB": 0.19, "cell's_moment_muB": 1.0, "highest_filled_and_lowest_empty_level_at_the_sampled_k_points_from_the_vacuum_eV": {"r²SCAN+rVV10": [-5.42, -4.92], "HSE06+D3(BJ)": [-5.61, -4.77]}, "adatom's_rough_share_of_the_motion_along_the_path": 0.76, "atoms_around_the_adatom_A": "H 0.00 0.00 0.00; In 0.79 1.87 -0.65; P -0.88 -1.94 -0.34; P 1.08 0.49 -2.75; In -1.02 -0.90 -2.68; In 1.15 -3.35 -0.87; P -1.09 3.53 -0.20; P 3.23 -2.13 -0.25; P -3.13 0.54 -2.57; In -3.21 2.40 -0.86; In 3.16 -0.96 -2.54"}, "other site 1": {"energy_over_the_lowest_site_eV": 0.717, "nearest_neighbours_A": "1 In at 1.73", "height_over_the_clean_slab's_outermost_atom_A": 1.27, "most_displaced_atom_of_the_slab": "In, by 0.80 Å", "adatom's_Bader_charge_e": -0.33, "adatom's_Hirshfeld_moment_muB": 0.0, "cell's_moment_muB": 1.0, "highest_filled_and_lowest_empty_level_at_the_sampled_k_points_from_the_vacuum_eV": {"r²SCAN+rVV10": [-5.68, -4.86]}, "atoms_around_the_adatom_A": "H 0.00 0.00 0.00; In 0.21 1.05 -1.35; P -0.05 -0.29 -3.55; P -2.04 2.41 -1.70; P 2.05 2.79 -1.24; P 2.04 -3.09 -1.28; P -2.14 -3.10 -1.26"}, "other site 2": {"energy_over_the_lowest_site_eV": 0.993, "nearest_neighbours_A": "1 P at 1.44", "height_over_the_clean_slab's_outermost_atom_A": 0.02, "most_displaced_atom_of_the_slab": "In, by 0.59 Å", "adatom's_Bader_charge_e": -0.52, "adatom's_Hirshfeld_moment_muB": 0.01, "cell's_moment_muB": 1.0, "highest_filled_and_lowest_empty_level_at_the_sampled_k_points_from_the_vacuum_eV": {"r²SCAN+rVV10": [-4.56, -4.05]}, "atoms_around_the_adatom_A": "H 0.00 0.00 0.00; P 0.63 1.29 0.16; In -1.93 0.40 -1.14; In 2.71 0.13 -0.65; In 0.26 2.46 -2.20; P -1.69 -1.79 -2.35; P 2.48 -1.74 -2.31; In 0.40 -3.24 -2.22; P -3.83 1.50 0.02"}}, "clean_surface": {"band_edges_on_a_Γ_centred_2x2_mesh_from_the_vacuum_eV": {"r²SCAN+rVV10": [-5.41, -4.07], "HSE06+D3(BJ)": [-5.6, -3.91]}, "the_same_at_the_k_points_of_the_adatom's_runs,_which_can_miss_the_edges": {"r²SCAN+rVV10": [-5.66, -3.79], "HSE06+D3(BJ)": [-5.86, -3.61]}}, "free_atom": {"moment_muB": {"r²SCAN+rVV10": 1.0, "rev-vdW-DF2": 1.0, "PBEsol": 1.0, "HSE06+D3(BJ)": 1.0}}, "run_times": ["r²SCAN+rVV10 relaxation of a clean slab (60 atoms): 77 s on 16 vCPUs (AMD EPYC).", "search for sites and paths on the learned potential PET-MAD-S v1.6.0 (61 atoms): 349 s on 8 vCPUs (AMD EPYC).", "r²SCAN+rVV10 single points that steer the search in the DFT code, 27 runs (61 atoms): 41 to 490 s each on 16 vCPUs (AMD EPYC, Intel Xeon).", "search for sites and paths on the learned potential PET-MAD-S v1.6.0, corrected to the DFT points so far, 5 runs (61 atoms): 625 to 1,715 s each on 8 vCPUs (AMD EPYC, Intel Xeon).", "r²SCAN+rVV10 points that settle a minimum, and its search for lower states, in the DFT code, 6 runs (61 atoms): 546 to 1,469 s each on 16 vCPUs (AMD EPYC, Intel Xeon).", "r²SCAN+rVV10 points that settle a saddle, and its search for lower states, in the DFT code, 10 runs (61 atoms): 215 to 1,710 s each on 16 vCPUs (AMD EPYC, Intel Xeon).", "search for sites and paths on the learned potential PET-MAD-S v1.6.0, corrected to the DFT points so far, 4 runs (61 atoms): 320 to 1,226 s each on 16 vCPUs (AMD EPYC, Intel Xeon).", "r²SCAN+rVV10 single point of a clean slab, with the search for lower states, in the DFT code (60 atoms): 174 s on 16 vCPUs (Intel Xeon).", "r²SCAN+rVV10 states of a free atom in the DFT code (1 atoms): 43 s on 8 vCPUs (AMD EPYC).", "r²SCAN+rVV10 single point of a clean slab, for its band edges, in the DFT code (60 atoms): 9 s on one H200.", "r²SCAN+rVV10 single points for the adatom's vibrations in the DFT code, 3 runs (61 atoms): 308 to 423 s each on 16 vCPUs (AMD EPYC 9755, Intel Xeon 6975P-C).", "rev-vdW-DF2 relaxation of a clean slab, 2 runs (60 atoms): 17 to 62 s each on 16 vCPUs (AMD EPYC).", "rev-vdW-DF2 single point of a clean slab, with the search for lower states, in the DFT code (60 atoms): 66 s on 16 vCPUs (AMD EPYC).", "rev-vdW-DF2 states of a free atom in the DFT code (1 atoms): 23 s on 8 vCPUs (AMD EPYC).", "rev-vdW-DF2 points that settle a saddle, and its search for lower states, in the DFT code, 3 runs (61 atoms): 285 to 355 s each on 16 vCPUs (AMD EPYC, Intel Xeon).", "rev-vdW-DF2 points that settle a minimum, and its search for lower states, in the DFT code (61 atoms): 222 s on 16 vCPUs (AMD EPYC).", "PBEsol relaxation of a clean slab, 2 runs (60 atoms): 11 to 44 s each on 16 vCPUs (AMD EPYC).", "PBEsol single point of a clean slab, with the search for lower states, in the DFT code (60 atoms): 98 s on 16 vCPUs (AMD EPYC 9755).", "PBEsol states of a free atom in the DFT code (1 atoms): 8 s on 8 vCPUs (AMD EPYC).", "PBEsol points that settle a saddle, and its search for lower states, in the DFT code, 3 runs (61 atoms): 190 to 686 s each on 16 vCPUs (AMD EPYC, Intel Xeon).", "PBEsol points that settle a minimum, and its search for lower states, in the DFT code (61 atoms): 365 s on 16 vCPUs (Intel Xeon).", "HSE06+D3(BJ) single point of a clean slab, with the search for lower states, in the DFT code (60 atoms): 36 s on one H100.", "HSE06+D3(BJ) states of a free atom in the DFT code (1 atoms): 17 s on 8 vCPUs (AMD EPYC).", "HSE06+D3(BJ) single point of a clean slab, for its band edges, in the DFT code (60 atoms): 9 s on one H200.", "HSE06+D3(BJ) single points, with the search for lower states, in the DFT code, 2 runs (61 atoms): 117 to 179 s each on one H100.", "r²SCAN+rVV10 single points for the adatom's vibrations in the DFT code (61 atoms): 21 s on one H100.", "rev-vdW-DF2 points that settle a saddle, and its search for lower states, in the DFT code (61 atoms): 31 s on one H100.", "PBEsol points that settle a saddle, and its search for lower states, in the DFT code (61 atoms): 31 s on one H100."]}